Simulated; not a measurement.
{"formula": "NaEuAsS4", "space_group": "Ama2", "property": "surface energy and band edges", "of": {"face": "(1 1 0)", "termination": "S, with S at 0.22 Å and S at 0.39 Å beneath it as cut"}, "method": {"name": "r²SCAN on a slab, with HSE06 for the band edges that are marked so", "program": "our DFT code", "known_error": "Magnets with a gap are untested, and on ten faces of other crystals ionisation energies were on average 0.8 eV too low in r²SCAN and 0.4 eV off in HSE06, and up to 1.7 and 1.1 too low."}, "notes": ["The slab was started in the crystal's magnetic order, and no other was tried at the face.", "The moments are sizes, for each element's outermost atoms, however deep those lie. Each is within a sphere whose radius is about 0.4 of its atom's shortest bond, so a change in that bond at the face changes the value by that alone.", "The cut breaks 8.4 Eu–S (2.91 to 3.24 Å) and 6.3 Na–S (2.89 to 3.49 Å) bonds per nm², for the two new faces together.", "The slab's atoms weren't shaken in DFT, so any distortion that orders the orbitals at the face may have been missed. In our tests with a U on six faces whose ions have a choice of orbitals, shaking lowered two surface energies, by 12 and 23%.", "The slab is bare and stoichiometric. A learned potential (PET-OMat) chose its cut and starting positions, from which r²SCAN relaxed it, with its middle held. A reconstruction may have been missed.", "The remaining notes are on the crystal's structure and ground state.", "r²SCAN can make the volume of a compound of divalent Eu 5% too small.", "r²SCAN puts europium's filled 4f states too high, so the real gap may be much wider than r²SCAN's.", "r²SCAN can choose the wrong magnetic order, or give one to a crystal that really has none."], "structure": {"cell": {"a": 9.979, "b": 9.964, "c": 6.784}, "sites": [["Na", "4b", 0.25, 0.1871, 0], ["Eu", "4a", 0, 0, 0.449], ["As", "4b", 0.25, 0.2836, 0.4741], ["S", "4b", 0.25, 0.0892, 0.6277], ["S", "4b", 0.25, 0.4353, 0.7102], ["S", "8c", 0.0688, 0.2847, 0.2927]], "relaxed_in": "r²SCAN", "starting_structure": "a measured one from the Crystallography Open Database", "slab": {"atoms": 84, "thickness_A": 21.2, "surface_cell": {"a": 6.78, "b": 14.1, "gamma": 90.0}}}, "values": {"surface_energy_J_per_m2": 0.33, "ionisation_energy_eV": 4.56, "electron_affinity_eV": 4.36, "ionisation_energy_hse06_eV": 5.74, "electron_affinity_hse06_eV": 4.35, "gap_at_face_eV": 0.2, "tensile_surface_stress_averaged_over_directions_N_per_m": 0.7, "outer_atoms_move_out_from_slab_middle_A": {"S": -0.01}, "moment_within_spheres_of_topmost_atoms_μB": {"Eu": 6.79}, "their_moment_within_spheres_in_the_crystal_μB": {"Eu": 6.77}}, "ground_state": {"method": "r²SCAN", "program": "our DFT code", "energy_above_hull_meV_per_atom": 14, "magnetic_order": "antiferromagnetic"}, "notes_on_the_results": {"notes": ["The band edges in HSE06 rest on its gap for the crystal, of 1.38 eV. With divalent europium this gap depends on the code: VASP's is usually about 0.3 eV narrower than our DFT code's."]}, "run_times": {"this_property": ["The learned potential PET-OMat, first guess at the structure, which DFT may not use (28 atoms): 11 s on 4 vCPUs (AMD EPYC).", "The learned potential PET-OMat, screening and relaxations of candidate slabs, 5 runs: from 52 s (at most 96 atoms, 1 face) to 4.4 min (at most 200 atoms, 4 faces) on 16 vCPUs, summing to 13 min.", "Our DFT code, r²SCAN relaxation in a fixed cell, 7 runs (spin-polarised, cell with vacuum): from 1.8 min (56 atoms, 6 k-points, 5 steps) to 11 min (84 atoms, 12 k-points, 4 steps) on 16 vCPUs (AMD EPYC), summing to 41 min.", "Our DFT code, r²SCAN relaxation in a fixed cell (140 atoms, 12 k-points, spin-polarised, cell with vacuum, 8 steps): 22 min on 32 vCPUs (AMD EPYC).", "Our DFT code, r²SCAN single point, 16 runs (spin-polarised): from 24 s (28 atoms, 54 k-points) to 11 min (84 atoms, 24 k-points, cell with vacuum) on 16 vCPUs (AMD EPYC), summing to 60 min.", "Our DFT code, r²SCAN single point (140 atoms, 24 k-points, spin-polarised, cell with vacuum): 20 min on 32 vCPUs (Intel Xeon).", "Our DFT code, r²SCAN single point with band energies, 4 runs (spin-polarised): from 20 s (28 atoms, 3×3×3 k-mesh, bands at 1 k-point) to 12 min (84 atoms, 30 k-points, bands at 12 k-points, cell with vacuum) on 16 vCPUs (AMD EPYC), summing to 19 min.", "Our DFT code, r²SCAN single point with band energies (140 atoms, 24 k-points, bands at 11 k-points, spin-polarised, cell with vacuum): 26 min on 32 vCPUs (Intel Xeon).", "Our DFT code, HSE06 single point with band energies (28 atoms, 3×3×3 k-mesh, bands at 1 k-point, spin-polarised): 47 s on 32 vCPUs (AMD EPYC).", "Our DFT code, HSE06 single point, 2 runs (56 atoms, 6 k-points, spin-polarised, cell with vacuum): 15 to 16 min each on 16 vCPUs.", "Our DFT code, HSE06 single point (84 atoms, 3 k-points, spin-polarised, cell with vacuum): 16 min on 32 vCPUs (Intel Xeon).", "Together these used 88 vCPU-hours.", "These runs were for 4 cuts of its faces together."]}}